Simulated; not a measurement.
{"formula": "Ho2S3", "space_group": "P2_1/m", "property": "electronic permittivity and Born charges", "method": {"name": "HSE06 perturbation theory, with the ions held, on the structure from r²SCAN", "program": "our DFT code", "known_error": "In our tests of HSE06 on 19 crystals without moments, the electronic permittivity was typically 2% from the measured one, and at worst 35% too low, but no tested crystal had 4f in the core."}, "notes": ["The indices and the reflectance, at normal incidence, hold well below the gap and above the vibrations, and the polarisability is by Clausius and Mossotti's relation. A single permittivity is a mean over directions, and the single index and the reflectance follow from the mean electronic permittivity. The principal indices are listed lowest first, and the birefringence is their spread.", "Tensors have x along a and y in the plane of a and b, and a Born tensor is that of the atom at its site's listed position, with a row for each direction of the field. An element's sites are numbered in the structure's order.", "The structure's stability wasn't tested in HSE06.", "The remaining notes are on the crystal's structure and ground state.", "Ho is calculated as trivalent, with its 4f electrons held in the core, so their moment and levels are left out. Its PAW file is pslibrary's, regenerated with an added f projector that was set by agreement with VASP.", "The gap in r²SCAN is typically 20 to 30% too narrow, by our tests."], "caution": "Some of these results are doubtful; see the notes after them.", "structure": {"cell": {"a": 10.125, "b": 3.997, "c": 17.544, "beta": 98.63}, "sites": [["Ho", "2e", 0.0133, 0.25, 0.1009], ["Ho", "2e", 0.3112, 0.25, 0.4798], ["Ho", "2e", 0.3124, 0.25, 0.7794], ["Ho", "2e", 0.3757, 0.25, 0.0699], ["Ho", "2e", 0.67, 0.25, 0.7184], ["Ho", "2e", 0.9513, 0.25, 0.3852], ["S", "2e", 0.1325, 0.25, 0.9687], ["S", "2e", 0.1814, 0.25, 0.3185], ["S", "2e", 0.231, 0.25, 0.6272], ["S", "2e", 0.4479, 0.25, 0.9247], ["S", "2e", 0.4929, 0.25, 0.2321], ["S", "2e", 0.5488, 0.25, 0.5758], ["S", "2e", 0.7896, 0.25, 0.8686], ["S", "2e", 0.8623, 0.25, 0.2177], ["S", "2e", 0.8845, 0.25, 0.5326]], "relaxed_in": "r²SCAN", "starting_structure": "a calculated one from the Materials Project"}, "values": {"electronic_permittivity": 5.77, "refractive_index": 2.4, "principal_refractive_indices": [2.391, 2.406, 2.407], "birefringence": 0.015, "reflectance_below_the_gap": 0.17, "electronic_polarisability_Å3_per_formula_unit": 17.1, "electronic_permittivity_tensor": [[5.77, 0, 0.03], [0, 5.79, 0], [0.03, 0, 5.74]], "born_charges_e": [{"site": "Ho1", "mean": 3.92, "tensor": [[3.74, 0, -0.27], [0, 4.22, 0], [-0.13, 0, 3.81]]}, {"site": "Ho2", "mean": 3.59, "tensor": [[3.98, 0, -0.04], [0, 3.6, 0], [-0.03, 0, 3.2]]}, {"site": "Ho3", "mean": 3.97, "tensor": [[3.86, 0, 0.84], [0, 4.14, 0], [0.63, 0, 3.92]]}, {"site": "Ho4", "mean": 3.67, "tensor": [[3.91, 0, -0.09], [0, 3.62, 0], [-0.04, 0, 3.46]]}, {"site": "Ho5", "mean": 3.94, "tensor": [[3.12, 0, -0.22], [0, 4.31, 0], [-0.52, 0, 4.38]]}, {"site": "Ho6", "mean": 3.66, "tensor": [[3.84, 0, 0.02], [0, 3.68, 0], [0.27, 0, 3.47]]}, {"site": "S1", "mean": -2.53, "tensor": [[-2.47, 0, -0.58], [0, -2.52, 0], [-0.45, 0, -2.59]]}, {"site": "S2", "mean": -2.54, "tensor": [[-2.68, 0, 0.57], [0, -2.61, 0], [0.56, 0, -2.33]]}, {"site": "S3", "mean": -2.45, "tensor": [[-2.12, 0, -0.17], [0, -2.24, 0], [-0.19, 0, -2.98]]}, {"site": "S4", "mean": -2.44, "tensor": [[-2.22, 0, 0.08], [0, -2.32, 0], [-0.04, 0, -2.79]]}, {"site": "S5", "mean": -2.68, "tensor": [[-2.74, 0, 0.21], [0, -3.28, 0], [0.28, 0, -2.03]]}, {"site": "S6", "mean": -2.41, "tensor": [[-2.49, 0, -0.55], [0, -2.12, 0], [-0.43, 0, -2.62]]}, {"site": "S7", "mean": -2.64, "tensor": [[-2.64, 0, -0.24], [0, -3.01, 0], [-0.3, 0, -2.28]]}, {"site": "S8", "mean": -2.57, "tensor": [[-2.6, 0, 0.5], [0, -2.49, 0], [0.53, 0, -2.62]]}, {"site": "S9", "mean": -2.49, "tensor": [[-2.49, 0, -0.07], [0, -2.98, 0], [-0.13, 0, -2.01]]}]}, "ground_state": {"method": "r²SCAN", "program": "our DFT code", "energy_above_hull_meV_per_atom": 8, "magnetic_order_without_4f_moments": "none"}, "notes_on_the_results": {"notes": ["The field's k-mesh was a little too coarse. So HSE06's response is corrected by two thirds of the change that r²SCAN shows from that mesh to a converged one, since HSE06's electronic permittivity changed by about that share in our tests. Uncorrected, the mean electronic permittivity is 5.65.", "The remaining notes are on the crystal's structure and ground state.", "The crystal lies 8 meV per atom above another structure of this formula, one built by analogy with a form of Tm₂S₃, in space group Ia-3."]}, "run_times": {"this_property": ["Our DFT code, HSE06 single point (30 atoms, 8 k-points): 6.3 min on 16 vCPUs (Intel Xeon).", "Our DFT code, HSE06 DFPT permittivity and Born charges with their ground state (30 atoms, 8 k-points): 22 min on 32 vCPUs (Intel Xeon).", "Our DFT code, r²SCAN DFPT permittivity and Born charges with their ground state, 2 runs (30 atoms): 60 s (8 k-points) and 11 min (24 k-points, 288-point k-mesh for the field's response in a reduced basis) on 16 vCPUs.", "Together these used 16 vCPU-hours."]}}